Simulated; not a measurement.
{"formula": "Na2CuRhF8", "space_group": "P-1", "property": "band gap", "method": {"name": "HSE06, without phonons or spin–orbit coupling", "program": "dft", "known_error": "In our tests on 44 magnetic insulators of 3d metals, HSE06 missed the measured gap, mostly an edge of absorption, by 0.7 eV on average, and was usually too wide."}, "notes": ["Whether the gap is direct is judged in the zone of the magnetic cell, which is twice as large as the crystal's primitive cell and folds its bands.", "An atomic sphere holds only a third to three quarters of a 4d or 5d ion's spin.", "The remaining notes are on the crystal's structure and ground state.", "r²SCAN can choose the wrong magnetic order, or give one to a crystal that really has none."], "caution": "The crystal's structure or ground state is in some doubt; see the notes after the results.", "values": {"band_gap_eV": 2.49, "gap_type": "direct", "least_direct_gap_eV": 2.49, "sizes_of_the_largest_moments_within_atomic_spheres_μB": {"Cu": 0.8, "Rh": 0.61}}, "structure": {"cell": {"a": 4.886, "b": 4.921, "c": 6.613, "alpha": 87.83, "beta": 87.72, "gamma": 86.41}, "sites": [["Na", "2i", 0.4834, 0.4835, 0.7608], ["Cu", "1a", 0, 0, 0], ["Rh", "1b", 0, 0, 0.5], ["F", "2i", 0.1654, 0.1547, 0.7333], ["F", "2i", 0.2024, 0.1873, 0.294], ["F", "2i", 0.2676, 0.7246, 0.0007], ["F", "2i", 0.2745, 0.7107, 0.5004]], "relaxed_in": "r²SCAN", "starting_structure": "a calculated one from the Alexandria database"}, "ground_state": {"method": "r²SCAN", "program": "dft", "energy_above_hull_meV_per_atom": 23, "band_gap_eV": 0.48, "magnetic_order": "antiferromagnetic", "kind_of_order_is_decided_in_this_method": false}, "notes_on_the_results": {"notes": ["The remaining notes are on the crystal's structure and ground state.", "The magnetic order is undecided, since the lowest states are too close to rank with confidence.", "The ground state leaves out spin–orbit coupling, which is strong on Rh, and can change or remove the moments, and with them the order and any gap."]}, "run_times": {"this_property": ["HSE06 single point with band energies (24 atoms, 30 k-points, bands at 8 k-points, spin-polarised): 93 s on 16 vCPUs (Intel Xeon)."]}}